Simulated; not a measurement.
{"formula": "Zn2TeSe", "space_group": "R3m", "property": "second-order optical susceptibility", "method": {"name": "r²SCAN perturbation theory to third order, for the electrons at low frequency with the ions held, on the structure from r²SCAN+rVV10", "program": "The DFT code, with our own scripts for the figures over directions", "known_error": "In our tests on CdTe, ZnGeP₂, GaAs and ZnO, whose gaps in r²SCAN are under 1.5 eV, the largest entries were 1.2, 1.2, 1.35 and 3.2 times those measured with infrared light (ZnO's by Zu et al., arXiv:2304.14532), and a smaller entry was far rougher."}, "notes": ["The response has local fields but no excitons, and keeps r²SCAN's own gap, which is about 1.1 eV on its k-mesh, though a mesh can miss the band edges.", "d is half of χ⁽²⁾, in Voigt's notation with x along a and z along c. Symmetry, and Kleinman's at low frequency, gives the entries that aren't listed, and all change sign in the inverted crystal.", "A powder's d is Kurtz and Perry's root mean square over orientations, which ignores phase matching. The largest d is a size, without its sign.", "The values leave out spin–orbit coupling.", "The remaining notes are on the crystal's structure and ground state.", "Without spin–orbit coupling, a narrow gap in r²SCAN+rVV10 of a compound of Sb, Te, Hg or Tl can be too wide as well as too narrow.", "With spin–orbit coupling a gap in r²SCAN+rVV10 is usually too narrow, so it needn't be nearer the real one than the gap without."], "caution": "The crystal's structure or ground state is in some doubt; see the notes after the results.", "structure": {"cell": {"a": 4.151, "c": 20.311}, "sites": [["Zn", "3a", 0, 0, 0], ["Zn", "3a", 0, 0, 0.4894], ["Te", "3a", 0, 0, 0.6189], ["Se", "3a", 0, 0, 0.1201]], "relaxed_in": "r²SCAN+rVV10", "starting_structure": "a calculated one from the Materials Project"}, "values": {"powder_d_pm_per_V": 31.1, "largest_d_with_pump_and_harmonic_polarised_alike_pm_per_V": 52.2, "light_polarised_for_that_d": "along c", "d_pm_per_V": {"d33": 52.2, "d22": -28.6, "d31": -18.3}, "refractive_indices_for_light_polarised": {"across c": 2.686, "along c": 2.689}, "miller_ratio_pm_per_V": 0.129}, "ground_state": {"method": "r²SCAN+rVV10", "program": "dft", "energy_above_hull_meV_per_atom": 31, "magnetic_order": "none"}, "notes_on_the_results": {"notes": ["Miller's ratio is the powder's d over the cube of the mean linear susceptibility. The run bounds its own numerical error at 0.02 pm/V in an entry of d.", "The remaining notes are on the crystal's structure and ground state.", "Another structure of this formula, one from Alexandria in space group I-42d, lies 17 meV per atom below the crystal."]}, "run_times": {"this_property": ["r²SCAN DFPT Raman tensors and χ⁽²⁾ with their ground state (4 atoms, 6×6×6 k-mesh, 13×13×13 k-mesh for the density and further k-points of its own for the field's response): 6.6 min on 16 vCPUs (AMD EPYC)."]}}